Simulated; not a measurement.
{"formula": "MnP4O12", "space_group": "P2_1/c", "property": "refractive index and optical absorption", "method": {"name": "r²SCAN+U by independent particles, moved to HSE06's gap, without excitons, local fields, phonons or spin–orbit coupling", "program": "dft", "known_error": "We have no test on magnets, and in our tests on 54 other crystals with direct gaps over 1.2 eV, it missed the refractive index measured below the gap by 3% on average."}, "notes": ["In a magnet one shift for all transitions is crude, and those within an ion's own shell, which colour many such crystals, are missing.", "The onsets share the error of HSE06's gap. In our tests on 44 magnetic insulators of 3d metals, HSE06 missed the measured gap, mostly an edge of absorption, by 0.7 eV on average, and was usually too wide.", "Coordinates of k are in the reciprocal axes of the conventional cell.", "The remaining notes are on the crystal's structure and ground state.", "In our tests on oxides, the gap in r²SCAN with a U missed measured ones by 0.5 eV on average, and was about as often too wide as too narrow.", "r²SCAN+U can choose the wrong magnetic order, or give one to a crystal that really has none."], "caution": "The crystal's structure or ground state is in some doubt; see the notes after the results.", "structure": {"cell": {"a": 7, "b": 8.643, "c": 8.283, "beta": 125.56}, "sites": [["Mn", "2a", 0, 0, 0], ["P", "4e", 0.2086, 0.2422, 0.3485], ["P", "4e", 0.4533, 0.0667, 0.7417], ["O", "4e", 0.0201, 0.172, 0.1507], ["O", "4e", 0.1252, 0.1153, 0.892], ["O", "4e", 0.2985, 0.5723, 0.7043], ["O", "4e", 0.2986, 0.1156, 0.5105], ["O", "4e", 0.3588, 0.5737, 0.2665], ["O", "4e", 0.4254, 0.2154, 0.8448]], "relaxed_in": "r²SCAN+U (U = 1.7 eV on Mn)", "starting_structure": "a calculated one from the Alexandria database"}, "values": {"refractive_index_at_long_wavelengths": 1.8, "electronic_permittivity": 3.22, "refractive_index_at_589_nm": 1.86, "refractive_index_at_589_nm_by_polarisation": {"at 9° from c": 1.83, "along b": 1.87, "nearly perpendicular to the bc plane": 1.88}, "birefringence_at_long_wavelengths": 0.042, "birefringence_at_589_nm": 0.054, "abbe_number": 13, "onset_of_direct_absorption_at_1_per_μm_eV": 2.91, "onset_above_band_gap_eV": 0.2, "onset_of_direct_absorption_at_10_per_μm_eV": 3.85, "direct_absorption_at_589_nm_per_μm": 0, "efficiency_of_an_ideal_solar_cell_0.5_μm_thick_by_direct_absorption_percent": 5.7}, "ground_state": {"method": "r²SCAN+U", "program": "dft", "energy_above_hull_meV_per_atom": 41, "magnetic_order": "ferromagnetic", "kind_of_order_is_decided_in_this_method": false}, "notes_on_the_results": {"notes": ["Every transition is moved up by 1.18 eV, which makes the least direct gap 2.75 eV, as in HSE06. The band gap in HSE06 is 2.72 eV, and without a phonon or the flip of a spin nothing is absorbed between the two.", "The transition across r²SCAN+U's least direct gap, at the zone-boundary point k = (0.5, 0, 0), is forbidden or nearly so: its Kane energy 2|p|²/m is under 0.01 eV. The first transition at that point whose mean Kane energy is 1 eV or more lies 2.33 eV higher.", "Some polarisation reaches 1 per μm at 2.80 eV, and at 3.01 eV all of them do, a spread of 0.21 eV. The first polarisation lies at 15° from a and the last nearly perpendicular to the ab plane, 66° apart.", "Up to 10 eV, the mean ε₂, smoothed by 0.1 eV, has peaks of 2.5 at 4.2 eV, 2.1 at 5.0 eV, 1.7 at 5.8 eV and 0.78 at 7.5 eV.", "Sunlight (AM1.5G) offers 3.8 mA/cm² above the band gap of 2.72 eV, of which a film 500 nm thick on a mirror, with no reflection at its front, absorbs 2.6. With only the radiative loss of a perfect absorber with that gap, a film's efficiency would be 5.7%.", "The remaining notes are on the crystal's structure and ground state.", "Another structure of this formula, one from the Materials Project in space group Pbcn, lies 10 meV per atom below the crystal.", "The magnetic order is undecided, since the lowest states are too close to rank with confidence."]}, "run_times": {"this_property": ["HSE06 single point with band energies (34 atoms, 20 k-points, bands at 8 k-points, spin-polarised): 68 s on 16 vCPUs (AMD EPYC).", "r²SCAN+U single point with independent-particle optics (34 atoms, 192 k-points, 212 bands, k·p interpolation between the k-points, spin-polarised): 2.8 min on 16 vCPUs (AMD EPYC).", "r²SCAN+U single point with independent-particle optics (34 atoms, 192 k-points, 1 k-point for the optics, 57 empty bands, spin-polarised): 1.7 min on 16 vCPUs (AMD EPYC).", "Together these used 89 vCPU-minutes."]}}